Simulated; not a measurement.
{"title": "Selective deposition: binding and first reactions of HfCl₄ [hafnium tetrachloride] on amorphous Al₂O₃ with 7.2 OH per nm²", "notation": "A star marks what is bound to the surface.", "series": [{"series": "Selective deposition: HfCl₄ [hafnium tetrachloride] on each surface", "what_changes": "the surface"}, {"series": "Selective deposition: each precursor on amorphous Al₂O₃ with 7.2 OH per nm²", "what_changes": "the precursor"}], "method": {"slab": "The slab was cut from a glass that the learned potential PET-MAD-S 1.6 quenched from the melt, and that r²SCAN+rVV10 relaxed to zero stress. Its lower part is held, and carries three split water molecules. That potential placed the water, and annealed the slab, and r²SCAN+rVV10 then chose among several forms. For this record DFT relaxed all but the 52 held atoms of the slab's 111 (Al₃₆H₁₄O₆₁), in a periodic cell of 10.36 by 10.70 Å at 90° (1.11 nm²) that is 30 Å high.", "dft": "Plane-wave PAW DFT, with a cutoff of 540 eV (around which the plane waves fade out), the Γ point alone, Gaussian smearing of 0.01 eV and a dipole correction. Each gas is one molecule in a box, at the same cutoff. Structures were converged on r²SCAN+rVV10's own forces, to 0.03 eV/Å unless a doubt says otherwise, by our optimiser, in which a learned potential only chooses the next point. Each energy is then a single point with a search for lower electronic states, magnetic ones included. The values in HSE06-D3(BJ), optB88-vdW, rev-vdW-DF2 and ωB97M-V are such single points on r²SCAN+rVV10's structures, and not those methods' own minima or saddles.", "search_for_poses": "Poses of the whole molecule were proposed by the learned potential PET-MAD-S 1.6.0 and another learned potential, from 208 starts and by brief heating. DFT relaxed 6 of the lowest. The bound state is the lowest that stayed whole, of those and of the reactions' own starts, and a lower one may exist.", "search_for_reactions": "The sorts of reaction were chosen by rule, from the molecule's groups and the face's sites. Each was searched with the potential PET-MAD (PET-MAD-S 1.6, learned from r²SCAN without spin), with D3(BJ) added, from many docked starts at a few sites of each kind and from the lowest poses, by climbing from half-made bonds and by driving them. A second search with a learned potential proposed further paths. DFT followed the likeliest paths of the likeliest sorts, going by their tops and by how firmly their products are held. A product is its own path's, and a lower one may lie at another site. A saddle has a negative curvature in DFT, and was followed down on both sides. No barrier was searched for between the gas, the bound state and a path's own start, unless its outcome or doubts say so. A lower path, or another reaction altogether, may exist.", "warnings": "The optimiser's points go through the program's interface for dynamics, which can warn of a trajectory's energy whenever the search jumps to an unrelated structure. A real change of electronic state at a given structure shows against its single point, and is then listed as a doubt.", "states": "All of these are r²SCAN+rVV10's, unless a key names another method. An atom's number is its place in the cell, and a bonded neighbour is any atom within about 1.3 times the sum of the covalent radii, which at a saddle can be a mere contact. Energies count from the surface before the step, with any arriving gas far away. An imaginary wavenumber is from DFT's curvature along a direction that the optimiser's model gave, so its size is a lower limit. A slab's gap and edges are those of the whole thin slab at its k-points, surface states and underside included, so they aren't the material's own. Where a molecule has no bound empty level, its LUMO is a state of its box. The dipole is the whole cell's, and is positive where its positive end is on top. Lists of vibrations hold the other atoms still, and so can give a smaller imaginary one. Positions are those of the molecule and the atoms that hold it, with the vacuum along +z."}, "known_errors": ["This method's transition states missed our check against measurements: r²SCAN+rVV10 put 18 of 19, mostly of small molecules on silicon and metals, lower against the gas than experiments do, and was off by 0.38 eV on average (76% of their mean size, or 3.7 decades in a rate at 250 °C), and rev-vdW-DF2 by 0.30 eV (59%). A second check judged r²SCAN+rVV10's mean errors by pass marks that we fixed beforehand. Its measurements are mostly of small molecules, and its desorptions mostly of weakly bound ones, near 200 K. The 55 free-energy barriers to desorption from metals were 22% off, mostly too high, which passes, but is no better than guessing one value for all (rev-vdW-DF2 was 30% off, mostly too low, and misses). Without Au and Ag r²SCAN+rVV10's error is 32%, which would miss. The 31 on bare oxides and graphite were 18% off, which passes (rev-vdW-DF2 was 29% off, and misses). The 20 prefactors of desorption were 1.5 decades off, mostly too high, which only just passes, but is no better than guessing one value for all. The 16 free-energy barriers to a first reaction on metals were 26% off, mostly too low, which misses (rev-vdW-DF2 was 26% off, mostly too low, and misses). The 14 free-energy barriers to a layer's decomposition on metals were 51% off, mostly too high, which misses, and is no better than guessing one value for all (rev-vdW-DF2 was 50% off, and misses). The worst was four times too high, in a perfect layer that left its fragments no free site, and 3 more layers gave no value. The 10 chances that a precursor reacts at a collision were 4.2 decades off, too high in 8, which misses, and is no better than guessing one value for all (rev-vdW-DF2 was 4.0 decades off, too high in 8, and misses). About half of those references are our estimates from the dose that saturates a face, whereas the calculation is for its best site. The 12 chances that H₂ or CH₄ reacts at a collision with a metal were 1.6 decades off, too high in 12, which passes (rev-vdW-DF2 was 1.0 decades off, too high in 10, and passes). The 43 full layers' densities were 27% off, which misses. On metals the outcome was right for 42 of 43 molecules that react on heating, and 18 of 27 that leave whole, which misses. Another 5 of its slowest cases hadn't ended. No rate was checked for a precursor of Mo, Ru or Hf, on a native oxide, or for any precursor on a layer.", "In r²SCAN+rVV10, 39 bound states moved by 0.02 eV on average (1% of the binding), and by 0.2 eV at most. The tops of 34 fastest reactions moved by 0.11 eV (11% of the barrier): four were lower by 0.1 to 0.5 eV, and three were higher, the worst by 0.8 and 1.2 eV. Once a slower reaction's top fell by 0.5 eV, which made it the fastest. Both searches share their potentials and their rules for sites, so they can miss the same path.", "Outside the rates, energies are electronic ones, extrapolated to no smearing, with no zero-point, thermal or entropy terms and no spin–orbit coupling. They hold for this slab and coverage, and the slab's size wasn't varied for this case.", "The face is one ideal slab, without steps, defects or impurities other than any that its description names, and it carries one such molecule in each cell.", "These are calculated steps on ideal slabs, and no forecast of whether or where a film grows, even where the methods agree. A rule that we built on such steps called 22 of 50 published cases of selective deposition rightly (44%), where always saying “no selectivity” gets 25.", "The Al₂O₃ slab isn't in its lowest form. The values here count from the slab as it was prepared, unless they say otherwise."], "doubts": ["This is one patch of 1.1 nm² of one glass, whose sites differ from each other and from other patches'.", "Some of these results are doubtful; see the notes after them."], "binding": {"value": {"quantity": "adsorption energy, which is negative where it binds. With its sign turned it's the barrier to desorption, if none lies in the way of adsorption", "eV": {"r²SCAN+rVV10": -2.61, "HSE06-D3(BJ)": -2.77, "optB88-vdW": -2.37, "rev-vdW-DF2": -2.15, "ωB97M-V": -2.84}, "agreement": "The slab's 5 methods with dispersion agree on the sign, and span 0.69 eV, or 26% of r²SCAN+rVV10's value."}, "relaxed_poses_above_the_lowest_in_r²SCAN+rVV10_eV": "0.00, 0.04, 0.30, 0.30, 0.48, 0.49. These are the relaxations' own energies, before any search for a lower magnetic state.", "held_by": "3 bonds between its Hf and the face's O, 1 bond between its Cl and the face's Al and 2 hydrogen bonds between its Cl and the face's H", "shortest_distances_Å": {"its Hf to the face's O": 2.19, "its Cl to the face's Al": 2.37, "its Cl to the face's H": 2.22}, "its_most_stretched_bond": "Hf–Cl, by 13%", "states": {"the surface alone": {"bonded_neighbours_Å": {"Al89": "O90 1.82, O81 1.85, O71 1.85, O56 1.88, O78 1.93", "O106": "H107 0.96, Al75 1.71"}, "bader_charges_e": {"Al89": 2.59, "O106": -1.44}, "gap_eV": {"r²SCAN+rVV10": 4.59, "HSE06-D3(BJ)": 5.68}, "band_edges_from_the_vacuum_eV": {"r²SCAN+rVV10": {"highest_filled": -6.72, "lowest_empty": -2.14}, "HSE06-D3(BJ)": {"highest_filled": -7.6, "lowest_empty": -1.92}}, "dipole_e_Å": -0.24}, "the free molecule": {"bonded_neighbours_Å": {"Hf112": "Cl116 2.30, Cl113 2.30, Cl115 2.30, Cl114 2.30", "Cl114": "Hf112 2.30"}, "bader_charges_e": {"Hf112": 2.39, "Cl114": -0.6}, "homo_lumo_gap_eV": {"r²SCAN+rVV10": 5.88, "HSE06-D3(BJ)": 6.82}}, "the bound molecule": {"bonded_neighbours_Å": {"Al89": "O81 1.84, O90 1.85, O78 1.88, O71 1.92, O56 2.08, Cl114 2.37", "O106": "H107 0.96, Al75 1.79, Hf112 2.19", "Hf112": "O106 2.19, O90 2.31, O71 2.35, Cl116 2.37, Cl113 2.47, Cl115 2.50, Cl114 2.59", "Cl114": "Al89 2.37, Hf112 2.59"}, "bader_charges_e": {"Al89": 2.59, "O106": -1.41, "Hf112": 2.58, "Cl114": -0.75, "sum over the atoms from the gas": -0.18}, "gap_eV": {"r²SCAN+rVV10": 4.2, "HSE06-D3(BJ)": 5.03}, "dipole_e_Å": -1.07}}, "vibrations": {"method": "r²SCAN+rVV10, harmonic, with imaginary wavenumbers written as negative", "moving_atoms": "H3Cl4HfO5", "zero_point_energy_less_the_reactants_eV": 0.08, "wavenumbers_per_cm": [3854, 3536, 3080, 1134, 1075, 1039, 869, 819, 711, 644, 575, 553, 541, 518, 502, 471, 454, 441, 420, 384, 373, 350, 333, 280, 265, 248, 227, 218, 201, 187, 154, 144, 130, 117, 109, 77, 72, 59, 34]}, "positions_Å": "O56 8.60 5.91 13.53; O71 8.99 6.74 15.93; Al75 9.20 2.46 15.66; O78 6.50 7.15 14.82; O81 6.04 4.70 14.86; Al89 7.55 5.66 15.30; O90 8.74 4.27 15.54; O106 9.99 2.96 17.19; H107 10.23 2.46 17.97; Hf112 9.68 5.10 17.48; Cl113 10.21 7.29 18.50; Cl114 7.12 5.46 17.63; Cl115 12.17 5.06 17.24; Cl116 9.49 4.29 19.69"}, "reactions": [{"sort": "exchange of its Cl with the face's O–H", "equation": "O–H* + HfCl₄ → O–HfCl₃* + HCl", "reacting_bonds": {"where_the_path's_search_began": "at an OH bonded to two Al, with the proton of a neighbour, an OH bonded to one Al", "bonds_to_form": ["H104–Cl113", "Hf112–O71"], "bonds_to_break": ["O103–H104"], "pairs_that_the_search_drew_together": ["H102–O103"], "bonds_free_to_break_or_stay": ["Hf112–Cl113", "O71–H102"]}, "outcome": "Two saddles were found on the path. At the path's start a proton had already moved. Driven back in DFT, that met no clear barrier.", "doubts": ["Some of these results are doubtful; see the notes after them."], "values": [{"quantity": "barrier, from the bound molecule to the highest saddle", "eV": {"r²SCAN+rVV10": 0.92, "HSE06-D3(BJ)": 0.89, "optB88-vdW": 0.85, "rev-vdW-DF2": 0.83, "ωB97M-V": 0.92}, "agreement": "The slab's 5 methods with dispersion span 0.09 eV, or 10% of r²SCAN+rVV10's value."}, {"quantity": "energy of the highest saddle, from the reactants apart", "eV": {"r²SCAN+rVV10": -1.69, "HSE06-D3(BJ)": -1.88, "optB88-vdW": -1.52, "rev-vdW-DF2": -1.32, "ωB97M-V": -1.92}, "agreement": "The slab's 5 methods with dispersion agree on the sign, and span 0.60 eV, or 36% of r²SCAN+rVV10's value."}, {"quantity": "reaction energy with all the products on the surface, from the reactants apart", "eV": {"r²SCAN+rVV10": -1.71, "HSE06-D3(BJ)": -1.91, "optB88-vdW": -1.53, "rev-vdW-DF2": -1.34, "ωB97M-V": -1.92}, "agreement": "The slab's 5 methods with dispersion agree on the sign, and span 0.58 eV, or 34% of r²SCAN+rVV10's value."}, {"quantity": "reaction energy with the by-product in the gas, from the reactants apart", "eV": {"r²SCAN+rVV10": -1.43, "HSE06-D3(BJ)": -1.62, "optB88-vdW": -1.25, "rev-vdW-DF2": -1.12, "ωB97M-V": -1.66}, "agreement": "The slab's 5 methods with dispersion agree on the sign, and span 0.54 eV, or 38% of r²SCAN+rVV10's value."}, {"quantity": "desorption energy of the by-product, which includes the surface's relaxation afterwards, with no barrier searched for", "eV": {"r²SCAN+rVV10": 0.29, "HSE06-D3(BJ)": 0.29, "optB88-vdW": 0.28, "rev-vdW-DF2": 0.22, "ωB97M-V": 0.26}, "agreement": "The slab's 5 methods with dispersion agree on the sign, and span 0.07 eV, or 24% of r²SCAN+rVV10's value."}], "notes": ["Where two minima follow each other on the path, the saddle between them wasn't located. They can differ in conformation or in bonding."], "states": [{"state": "the path's start", "is": "a minimum", "energy_eV": -2.57, "lengths_Å": {"H104–Cl113": 2.5, "Hf112–O71": 2.36, "O103–H104": 0.96, "H102–O103": 1.75, "Hf112–Cl113": 2.45, "O71–H102": 1.0}, "bonded_neighbours_Å": {"O71": "H102 1.00, Al88 1.87, Al89 1.92, Hf112 2.36", "H102": "O71 1.00", "O103": "H104 0.96, Al84 1.72", "H104": "O103 0.96", "Hf112": "O106 2.21, O71 2.36, O90 2.36, Cl116 2.37, Cl115 2.45, Cl113 2.45, Cl114 2.59", "Cl113": "Hf112 2.45"}, "bader_charges_e": {"O71": -1.51, "H102": 0.66, "O103": -1.46, "H104": 0.62, "Hf112": 2.58, "Cl113": -0.68, "sum over the atoms from the gas": -0.18}, "gap_eV": {"r²SCAN+rVV10": 4.07, "HSE06-D3(BJ)": 4.88}, "dipole_e_Å": -1.14, "other_bonds_since_the_reactants": "O69–H108, Al89–Cl114, O90–Hf112 and O106–Hf112 formed, and O79–H108 parted"}, {"state": "intermediate 1", "is": "a minimum", "energy_eV": -2.2, "lengths_Å": {"H104–Cl113": 1.82, "Hf112–O71": 2.07, "O103–H104": 1.05, "H102–O103": 0.97, "Hf112–Cl113": 2.71, "O71–H102": 2.6}, "other_bonds_since_the_reactants": "O69–H108, Al80–Cl115, Al89–Cl114, O90–Hf112 and O106–Hf112 formed, and O79–H108 parted"}, {"state": "saddle 1", "is": "a saddle", "energy_eV": -2.11, "lengths_Å": {"H104–Cl113": 1.58, "Hf112–O71": 2.03, "O103–H104": 1.16, "H102–O103": 0.97, "Hf112–Cl113": 3.69, "O71–H102": 2.67}, "angles_deg": {"O103–H104–Cl113": 177, "Hf112–Cl113–H104": 91, "Cl113–Hf112–O71": 62, "H102–O71–Hf112": 119}, "imaginary_wavenumber_per_cm": 17, "bonded_neighbours_Å": {"O71": "Al88 1.82, Al89 1.88, Hf112 2.03", "H102": "O103 0.97", "O103": "H102 0.97, H104 1.16, Al84 1.77", "H104": "O103 1.16, Cl113 1.58", "Hf112": "O71 2.03, O106 2.16, O90 2.25, Cl116 2.35, Cl115 2.42, Cl114 2.66", "Cl113": "H104 1.58"}, "bader_charges_e": {"O71": -1.55, "H102": 0.64, "O103": -1.36, "H104": 0.57, "Hf112": 2.6, "Cl113": -0.67}, "gap_eV": {"r²SCAN+rVV10": 4.05, "HSE06-D3(BJ)": 4.96}, "dipole_e_Å": -1.09, "other_bonds_since_the_reactants": "O69–H108, Al89–Cl114, O90–Hf112 and O106–Hf112 formed, and O79–H108 parted"}, {"state": "intermediate 2", "is": "a minimum", "energy_eV": -2.2, "lengths_Å": {"H104–Cl113": 1.71, "Hf112–O71": 2.08, "O103–H104": 1.1, "H102–O103": 0.98, "Hf112–Cl113": 5.3, "O71–H102": 2.0}, "other_bonds_since_the_reactants": "O69–H108, Al89–Cl114, O90–Hf112 and O106–Hf112 formed, and O79–H108 parted"}, {"state": "saddle 2", "is": "a saddle", "energy_eV": -1.69, "lengths_Å": {"H104–Cl113": 1.29, "Hf112–O71": 2.02, "O103–H104": 3.24, "H102–O103": 0.96, "Hf112–Cl113": 4.22, "O71–H102": 2.33}, "angles_deg": {"O103–H104–Cl113": 83, "Hf112–Cl113–H104": 57, "Cl113–Hf112–O71": 71, "H102–O71–Hf112": 119}, "imaginary_wavenumber_per_cm": 116, "bonded_neighbours_Å": {"O71": "Al88 1.83, Al89 1.91, Hf112 2.02", "H102": "O103 0.96", "O103": "H102 0.96, Al84 1.69", "H104": "Cl113 1.29", "Hf112": "O71 2.02, O106 2.14, O90 2.21, Cl116 2.38, Cl115 2.42, Cl114 2.63", "Cl113": "H104 1.29"}, "bader_charges_e": {"O71": -1.54, "H102": 0.6, "O103": -1.46, "H104": 0.32, "Hf112": 2.6, "Cl113": -0.32}, "gap_eV": {"r²SCAN+rVV10": 4.32, "HSE06-D3(BJ)": 5.29}, "dipole_e_Å": -0.89, "other_bonds_since_the_reactants": "O69–H108, Al89–Cl114, O90–Hf112 and O106–Hf112 formed, and O79–H108 parted"}, {"state": "the path's end", "is": "a minimum", "energy_eV": -1.71, "lengths_Å": {"H104–Cl113": 1.3, "Hf112–O71": 2.02, "O103–H104": 3.95, "H102–O103": 0.96, "Hf112–Cl113": 4.06, "O71–H102": 2.41}, "bonded_neighbours_Å": {"O71": "Al88 1.83, Al89 1.90, Hf112 2.02", "H102": "O103 0.96", "O103": "H102 0.96, Al84 1.68", "H104": "Cl113 1.30", "Hf112": "O71 2.02, O106 2.14, O90 2.19, Cl116 2.40, Cl115 2.42, Cl114 2.62", "Cl113": "H104 1.30"}, "bader_charges_e": {"O71": -1.54, "H102": 0.61, "O103": -1.46, "H104": 0.34, "Hf112": 2.6, "Cl113": -0.36}, "gap_eV": {"r²SCAN+rVV10": 4.32, "HSE06-D3(BJ)": 5.38}, "dipole_e_Å": -0.94, "other_bonds_since_the_reactants": "O69–H108, Al89–Cl114, O90–Hf112 and O106–Hf112 formed, and O79–H108 parted"}, {"state": "the surface after the step", "is": "a minimum", "lengths_Å": {"Hf112–O71": 2.03, "H102–O103": 0.96, "O71–H102": 2.32}, "bonded_neighbours_Å": {"O71": "Al88 1.83, Al89 1.90, Hf112 2.03", "H102": "O103 0.96", "O103": "H102 0.96, Al84 1.69", "Hf112": "O71 2.03, O106 2.14, O90 2.21, Cl116 2.36, Cl115 2.42, Cl114 2.63"}, "bader_charges_e": {"O71": -1.54, "H102": 0.61, "O103": -1.46, "Hf112": 2.6}, "gap_eV": {"r²SCAN+rVV10": 4.38, "HSE06-D3(BJ)": 5.22}, "band_edges_from_the_vacuum_eV": {"r²SCAN+rVV10": {"highest_filled": -7.65, "lowest_empty": -3.27}, "HSE06-D3(BJ)": {"highest_filled": -8.29, "lowest_empty": -3.07}}, "dipole_e_Å": -0.95, "other_bonds_since_the_reactants": "O69–H108, Al89–Cl114, O90–Hf112 and O106–Hf112 formed, and O79–H108 parted"}, {"state": "the leaving gas", "is": "a molecule of HCl", "lengths_Å": {"H104–Cl113": 1.28}, "bonded_neighbours_Å": {"H104": "Cl113 1.28", "Cl113": "H104 1.28"}, "bader_charges_e": {"H104": 0.29, "Cl113": -0.29}, "homo_lumo_gap_eV": {"r²SCAN+rVV10": 7.77, "HSE06-D3(BJ)": 8.29}}], "vibrations_at_its_top": {"method": "r²SCAN+rVV10, harmonic, with imaginary wavenumbers written as negative", "moving_atoms": "H4Cl4HfO6", "zero_point_energy_less_the_reactants_eV": -0.05, "wavenumbers_per_cm": [3855, 3851, 3039, 2877, 1304, 861, 846, 769, 743, 700, 667, 660, 637, 562, 527, 504, 465, 462, 454, 451, 423, 392, 375, 348, 342, 304, 297, 259, 254, 204, 195, 182, 176, 146, 141, 129, 118, 101, 100, 95, 74, 53, 50, 46, -118]}, "positions_Å": {"saddle 2": "O71 9.05 6.64 16.00; Al84 8.09 -0.10 15.75; Al88 9.94 7.00 14.43; Al89 7.56 5.68 15.30; O90 8.70 4.18 15.45; H102 8.34 8.62 17.00; O103 8.32 9.58 17.06; H104 10.22 8.14 19.24; O106 9.96 3.02 17.20; Hf112 9.71 5.14 17.18; Cl113 11.14 8.83 18.66; Cl114 7.11 5.26 17.59; Cl115 12.10 5.48 17.24; Cl116 9.69 5.53 19.52", "the surface after the step": "O71 9.04 6.63 16.00; Al84 8.13 -0.12 15.74; Al88 9.92 6.99 14.43; Al89 7.55 5.68 15.31; O90 8.70 4.17 15.46; H102 8.35 8.60 17.02; O103 8.48 9.55 17.01; O106 10.01 3.01 17.17; Hf112 9.69 5.12 17.20; Cl114 7.09 5.29 17.59; Cl115 12.06 5.60 17.26; Cl116 9.68 5.29 19.55"}, "notes_on_the_results": {"doubts": ["By the path's start, O79–H108 parted too. The energies include that.", "At saddle 2 none of the step's own bonds is clearly forming or breaking: each is either well beyond a bond's length or little changed by the unstable mode, in which H104 moves most. So it's either a very loose saddle or that of another motion on the way, such as a group's turning. Values that rest on it are this path's, and a better path may lie lower."]}}, {"sort": "scission of its Hf–Cl bond", "equation": "HfCl₄ → HfCl₃* + Cl*", "reacting_bonds": {"where_the_path's_search_began": "with the molecule's Hf brought to an OH bonded to two Al, and its Cl to an Al atom bonded to five O, across the bond between those", "bonds_to_form": ["Hf112–O71", "Cl114–Al89"], "bonds_to_break": ["Hf112–Cl114"], "bonds_free_to_break_or_stay": ["O71–Al89"]}, "outcome": "One saddle was found on the path. At the path's start a proton had already moved. Driven back in DFT, that met no clear barrier.", "doubts": ["Some of these results are doubtful; see the notes after them."], "values": [{"quantity": "barrier, from the bound molecule to the highest saddle", "eV": {"r²SCAN+rVV10": 0.19, "HSE06-D3(BJ)": 0.2, "optB88-vdW": 0.12, "rev-vdW-DF2": 0.12, "ωB97M-V": 0.19}, "agreement": "The slab's 5 methods with dispersion span 0.08 eV, or 42% of r²SCAN+rVV10's value."}, {"quantity": "energy of the highest saddle, from the reactants apart", "eV": {"r²SCAN+rVV10": -2.42, "HSE06-D3(BJ)": -2.57, "optB88-vdW": -2.25, "rev-vdW-DF2": -2.03, "ωB97M-V": -2.65}, "agreement": "The slab's 5 methods with dispersion agree on the sign, and span 0.62 eV, or 26% of r²SCAN+rVV10's value."}, {"quantity": "reaction energy with all the products on the surface, from the reactants apart", "eV": {"r²SCAN+rVV10": -2.44, "HSE06-D3(BJ)": -2.59, "optB88-vdW": -2.3, "rev-vdW-DF2": -2.07, "ωB97M-V": -2.68}, "agreement": "The slab's 5 methods with dispersion agree on the sign, and span 0.61 eV, or 25% of r²SCAN+rVV10's value."}], "states": [{"state": "the saddle", "is": "a saddle", "energy_eV": -2.42, "lengths_Å": {"Hf112–O71": 2.27, "Cl114–Al89": 2.16, "Hf112–Cl114": 3.43, "O71–Al89": 1.92}, "angles_deg": {"Cl114–Hf112–O71": 58, "Al89–O71–Hf112": 97, "Hf112–Cl114–Al89": 64, "O71–Al89–Cl114": 92}, "imaginary_wavenumber_per_cm": 38, "bonded_neighbours_Å": {"O71": "H102 1.00, Al88 1.89, Al89 1.92, Hf112 2.27", "Al89": "O81 1.84, O90 1.89, O78 1.91, O71 1.92, Cl114 2.16", "Hf112": "O106 2.21, O90 2.25, O71 2.27, O61 2.49, Cl116 2.37, Cl115 2.45, Cl113 2.49", "Cl114": "Al89 2.16"}, "bader_charges_e": {"O71": -1.51, "Al89": 2.58, "Hf112": 2.6, "Cl114": -0.83, "sum over the atoms from the gas": -0.2}, "gap_eV": {"r²SCAN+rVV10": 4.16, "HSE06-D3(BJ)": 5.04}, "dipole_e_Å": -1.06, "other_bonds_since_the_reactants": "O61–Hf112, O69–H108, O90–Hf112 and O106–Hf112 formed, and O56–Al89 and O79–H108 parted"}, {"state": "the path's end", "is": "a minimum", "energy_eV": -2.44, "lengths_Å": {"Hf112–O71": 2.28, "Cl114–Al89": 2.14, "Hf112–Cl114": 3.89, "O71–Al89": 1.92}, "bonded_neighbours_Å": {"O71": "H102 1.00, Al89 1.92, Al88 1.92, Hf112 2.28", "Al89": "O81 1.84, O90 1.91, O71 1.92, O78 1.93, Cl114 2.14", "Hf112": "O106 2.22, O61 2.26, O71 2.28, O90 2.29, Cl116 2.37, Cl115 2.47, Cl113 2.48", "Cl114": "Al89 2.14"}, "bader_charges_e": {"O71": -1.51, "Al89": 2.58, "Hf112": 2.61, "Cl114": -0.83, "sum over the atoms from the gas": -0.21}, "gap_eV": {"r²SCAN+rVV10": 3.98, "HSE06-D3(BJ)": 4.79}, "dipole_e_Å": -1.09, "other_bonds_since_the_reactants": "Al54–O67, O61–Hf112, O69–H108, O90–Hf112 and O106–Hf112 formed, and Al54–O61, O56–Al89 and O79–H108 parted"}], "notes_on_the_results": {"doubts": ["Its product is only a shoulder just past the saddle, and no settled form of it was found.", "By the path's start, O79–H108 parted too. The energies include that."]}}], "rates": {"about": "Rates are by transition-state theory, from each named method's energies on r²SCAN+rVV10's structures, with a value for each temperature. The spread is the range of the methods' logarithms. rev-vdW-DF2 and optB88-vdW are close kin, so their agreement shows little. Gases are ideal, with their translation, rigid rotation, symmetry number and spin. Calculated vibrations are r²SCAN+rVV10's harmonic ones, of the whole molecule and of the surface's light atoms that it engages. A small imaginary one counts as real, and any under 50 cm⁻¹ is raised to that. Every site is taken to cover 0.2 nm², to match the calculated one, to ignore its neighbours and to trap each molecule that strikes it while it's empty. Desorption follows from that by detailed balance. “At once” marks a constant over kT/h, about 10¹³ s⁻¹, where this theory fails and no spread is given. A reaction's rate is how fast an unreacted site is converted for good, if that were its only reaction. A product can fall back until its by-product leaves, or until a further step uses it up, which is assumed to take a second. Only the time that a site spends unreacted is counted, so a rate can exceed that step's. The rate includes the wait for a molecule, so it can't exceed the collisions, and methods that all reach that limit may still differ on the barrier. Tunnelling, other conformers and a weakly bound molecule's free gliding are left out, so the spread isn't the whole error. These are single steps on an ideal face, and not rates of growth.", "celsius": [150, 250, 350, 450], "gas_pressure_Pa": 10, "log10_collisions_with_a_site_per_second": [4.2, 4.1, 4.1, 4.0], "the_whole_molecule": {"vibrations": "calculated", "entropy_of_adsorption_J_per_mol_K_at_250_C_and_1_bar": -199, "desorption": {"log10_prefactor_per_second_at_250_C": 18.3, "arrhenius_activation_energy_eV_at_250_C": {"r²SCAN+rVV10": 2.46, "rev-vdW-DF2": 2.01, "optB88-vdW": 2.22, "HSE06-D3(BJ)": 2.62, "ωB97M-V": 2.69}, "log10_rate_constant_per_second": {"r²SCAN+rVV10": [-11.1, -5.4, -1.6, 1.1], "rev-vdW-DF2": [-5.6, -1.0, 2.0, 4.2], "optB88-vdW": [-8.2, -3.1, 0.3, 2.8], "HSE06-D3(BJ)": [-12.9, -6.9, -2.9, 0.0], "ωB97M-V": [-13.8, -7.7, -3.5, -0.5], "spread": [8.2, 6.7, 5.5, 4.7]}}, "log10_share_of_sites_taken_if_it_did_not_react": {"r²SCAN+rVV10": [0.0, 0.0, 0.0, 0.0], "rev-vdW-DF2": [0.0, 0.0, 0.0, -0.4], "optB88-vdW": [0.0, 0.0, 0.0, 0.0], "HSE06-D3(BJ)": [0.0, 0.0, 0.0, 0.0], "ωB97M-V": [0.0, 0.0, 0.0, 0.0], "spread": [0.0, 0.0, 0.0, 0.4]}}, "reactions": [{"equation": "O–H* + HfCl₄ → O–HfCl₃* + HCl", "vibrations": "calculated", "over_its_transition_state_from_the_bound_molecule": {"log10_prefactor_per_second_at_250_C": 14.3, "arrhenius_activation_energy_eV_at_250_C": {"r²SCAN+rVV10": 0.85, "rev-vdW-DF2": 0.75, "optB88-vdW": 0.77, "HSE06-D3(BJ)": 0.81, "ωB97M-V": 0.85}, "log10_rate_constant_per_second": {"r²SCAN+rVV10": [4.3, 6.2, 7.5, 8.5], "rev-vdW-DF2": [5.4, 7.1, 8.2, 9.1], "optB88-vdW": [5.2, 6.9, 8.1, 9.0], "HSE06-D3(BJ)": [4.7, 6.5, 7.8, 8.7], "ωB97M-V": [4.3, 6.2, 7.5, 8.5], "spread": [1.1, 0.9, 0.7, 0.6]}}, "log10_reverse_rate_constant_per_second": {"r²SCAN+rVV10": [12.4, 12.5, 12.6, 12.6], "rev-vdW-DF2": [12.5, 12.6, 12.6, 12.6], "optB88-vdW": [12.6, 12.7, 12.7, 12.7], "HSE06-D3(BJ)": [12.4, 12.5, 12.6, 12.6], "ωB97M-V": [12.7, 12.7, 12.7, 12.8], "spread": [0.3, 0.2, 0.1, 0.2]}, "desorption_of_its_by_product": {"log10_prefactor_per_second_at_250_C": 14.5, "arrhenius_activation_energy_eV_at_250_C": {"r²SCAN+rVV10": 0.21, "optB88-vdW": 0.19, "HSE06-D3(BJ)": 0.21, "ωB97M-V": 0.18}, "log10_rate_constant_per_second": {"r²SCAN+rVV10": [12.1, 12.6, 12.9, 13.1], "rev-vdW-DF2": [12.8, "at once", "at once", "at once"], "optB88-vdW": [12.2, 12.7, 13.0, 13.2], "HSE06-D3(BJ)": [12.0, 12.5, 12.8, 13.0], "ωB97M-V": [12.4, 12.8, 13.1, "at once"], "spread": [0.8, null, null, null]}}, "log10_chance_that_a_colliding_molecule_reacts_before_it_leaves": {"r²SCAN+rVV10": [0.0, 0.0, 0.0, 0.0], "rev-vdW-DF2": [0.0, 0.0, 0.0, 0.0], "optB88-vdW": [0.0, 0.0, 0.0, 0.0], "HSE06-D3(BJ)": [0.0, 0.0, 0.0, 0.0], "ωB97M-V": [0.0, 0.0, 0.0, 0.0], "spread": [0.0, 0.0, 0.0, 0.0]}, "log10_rate_per_site_per_second_if_it_were_the_only_reaction": {"r²SCAN+rVV10": [3.6, 4.1, 4.1, 4.0], "rev-vdW-DF2": [4.1, 4.1, 4.1, 4.0], "optB88-vdW": [4.0, 4.1, 4.1, 4.0], "HSE06-D3(BJ)": [3.9, 4.1, 4.1, 4.0], "ωB97M-V": [3.6, 4.1, 4.1, 4.0], "spread": [0.5, 0.0, 0.0, 0.0]}}, {"equation": "HfCl₄ → HfCl₃* + Cl*", "note": "By r²SCAN+rVV10 at 150 °C its product mostly falls back, so its rate rests on the assumed further step, and would be higher if that is quicker.", "vibrations": "calculated", "over_its_transition_state_from_the_bound_molecule": {"log10_prefactor_per_second_at_250_C": 12.7, "log10_rate_constant_per_second": {"r²SCAN+rVV10": [10.6, 11.0, 11.3, 11.4], "rev-vdW-DF2": [11.4, 11.6, 11.8, 11.9], "optB88-vdW": [11.5, 11.7, 11.8, 12.0], "HSE06-D3(BJ)": [10.5, 10.9, 11.2, 11.4], "ωB97M-V": [10.7, 11.0, 11.3, 11.5], "spread": [1.0, 0.8, 0.6, 0.6]}}, "log10_rate_per_site_per_second_if_it_were_the_only_reaction": {"r²SCAN+rVV10": [-1.8, -1.5, -1.2, -1.1], "rev-vdW-DF2": [-0.8, -0.7, -0.6, -0.9], "optB88-vdW": [-0.6, -0.5, -0.4, -0.4], "HSE06-D3(BJ)": [-1.9, -1.5, -1.3, -1.1], "ωB97M-V": [-1.7, -1.4, -1.2, -1.0], "spread": [1.3, 1.0, 0.9, 0.7]}}]}, "notes_on_the_results": {"doubts": ["One of the face's protons moved to, or well towards, another atom under the bound molecule. The binding includes that, and no barrier to it was searched for."]}, "run_times": ["placing of the adsorbate's starts, by geometry alone: 2 s on 4 vCPUs (AMD EPYC).", "relaxations with a learned potential, and not DFT, 2 runs (116 atoms): 3 to 44 s each on one shared H100.", "anneals by molecular dynamics, and relaxations with a learned potential, and not DFT, 3 runs (114 to 116 atoms): 13 to 32 s each on one shared H100.", "search for poses with the learned potential PET-MAD-S 1.6.0 and D3 (116 atoms): 1,433 s on 16 vCPUs (AMD EPYC).", "r²SCAN+rVV10 relaxation, with the learned potential PET-MAD choosing the steps, 11 runs (111 to 116 atoms): 34 to 87 s each on 16 vCPUs (AMD EPYC).", "r²SCAN+rVV10 single point, with a search for lower electronic states, 15 runs (111 to 116 atoms): 34 to 97 s each on 16 vCPUs (AMD EPYC).", "r²SCAN+rVV10 relaxation of a molecule in the DFT code, with the learned potential PET-MAD choosing the steps, 2 runs (2 to 5 atoms): 17 to 19 s each on 8 vCPUs (AMD EPYC).", "r²SCAN+rVV10 single point of a molecule in the DFT code, with a search for lower electronic states, 2 runs (2 to 5 atoms): 20 to 35 s each on 8 vCPUs (AMD EPYC).", "search for the step's paths with the learned potential PET-MAD and D3(BJ), 2 runs (116 atoms): 3,797 to 10,675 s each on 16 vCPUs (AMD EPYC, Intel Xeon).", "first guesses at the step's saddles with the learned potential PET-MAD and D3(BJ), 2 runs (116 atoms): 678 to 691 s each on 16 vCPUs (AMD EPYC).", "searches for saddles and their ends with a learned potential, and not DFT, 6 runs (116 atoms): 20 to 208 s each on one shared H100.", "turning groups about their bonds, with no energies, 2 runs: 1 s each on 4 vCPUs (AMD EPYC).", "checks of the proposed structures with the learned potential PET-MAD and D3(BJ), 2 runs (116 atoms): 261 to 555 s each on 8 vCPUs (AMD EPYC).", "r²SCAN+rVV10 search for saddles and their ends in the DFT code, with the learned potential PET-MAD choosing the steps, 4 runs (116 atoms): 312 to 4,740 s each on 16 vCPUs (AMD EPYC).", "rev-vdW-DF2 single point of a molecule in the DFT code, with a search for lower electronic states, 2 runs (2 to 5 atoms): 18 to 25 s each on 8 vCPUs (AMD EPYC).", "optB88-vdW single point of a molecule in the DFT code, with a search for lower electronic states, 2 runs (2 to 5 atoms): 17 to 25 s each on 8 vCPUs (AMD EPYC).", "HSE06-D3(BJ) single point of a molecule in the DFT code, with a search for lower electronic states, 2 runs (2 to 5 atoms): 16 to 31 s each on 8 vCPUs (AMD EPYC).", "ωB97M-V single point of a molecule in the DFT code, with a search for lower electronic states, 2 runs (2 to 5 atoms): 37 to 54 s each on 8 vCPUs (AMD EPYC).", "rev-vdW-DF2 single point, with a search for lower electronic states, 2 runs (111 to 116 atoms): 30 to 53 s each on 16 vCPUs (AMD EPYC).", "optB88-vdW single point, with a search for lower electronic states, 2 runs (111 to 116 atoms): 39 to 53 s each on 16 vCPUs (AMD EPYC).", "HSE06-D3(BJ) single point, with a search for lower electronic states, 2 runs (111 to 116 atoms): 14 to 16 s each on one H200.", "ωB97M-V single point, with a search for lower electronic states, 2 runs (111 to 116 atoms): 23 to 28 s each on one H200.", "rev-vdW-DF2 single points on 3 structures in the DFT code, with a search for lower electronic states (116 atoms): 97 s on 16 vCPUs (AMD EPYC).", "optB88-vdW single points on 3 structures in the DFT code, with a search for lower electronic states (116 atoms): 123 s on 16 vCPUs (AMD EPYC).", "HSE06-D3(BJ) single points on 3 structures in the DFT code, with a search for lower electronic states (116 atoms): 34 s on one H200.", "ωB97M-V single points on 3 structures in the DFT code, with a search for lower electronic states (116 atoms): 94 s on one H200.", "rev-vdW-DF2 single points on 5 structures in the DFT code, with a search for lower electronic states (116 atoms): 213 s on 16 vCPUs (AMD EPYC).", "optB88-vdW single points on 5 structures in the DFT code, with a search for lower electronic states (116 atoms): 243 s on 16 vCPUs (AMD EPYC).", "HSE06-D3(BJ) single points on 5 structures in the DFT code, with a search for lower electronic states (116 atoms): 74 s on one H200.", "ωB97M-V single points on 5 structures in the DFT code, with a search for lower electronic states (116 atoms): 162 s on one H200.", "r²SCAN+rVV10 force constants by finite differences in the DFT code, 13 runs (111 to 116 atoms): 304 to 779 s each on 16 vCPUs (AMD EPYC, Intel Xeon).", "r²SCAN+rVV10 force constants by finite differences in the DFT code, 2 runs (2 to 5 atoms): 88 to 127 s each on 8 vCPUs (AMD EPYC, Intel Xeon)."]}